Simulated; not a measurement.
{"series": "On LaF₃(0001), one La atom takes one NH₂ after another", "what_changes": "their number", "about": "These values are gathered from the members' own records, and the series may have further members that aren't given here. A pair of members is compared in the methods that have both. The methods disagree on it if two put it in opposite orders, each by more than any stated margin, and it's otherwise too close to tell if one is within that margin. Signs are counted likewise. A percentage is null where the mean size is within the margin. Agreement between methods doesn't show that they're right.", "quantities": [{"quantity": "the energy to take up the last ligand from its acid, in eV", "methods_and_checks": ["A model of a step in thermal atomic layer etching. Materials and reagents are varied systematically, so this pair needn't be a known or workable etch. Each value is the energy of its equation's right side less the left, so a large positive one is a very unfavourable step. What isn't in square brackets is a gas. Each gas is the one written molecule, though some would condense or form dimers, as those of Al and Ga do strongly. Plane-wave PAW DFT, with no zero-point terms. Learned potentials proposed the structures, r²SCAN+rVV10 converged them, and any other method is a single point on those. RPBE has no dispersion term, so can put a state that dispersion binds, as it does a large adsorbed molecule, far too high. This sort missed our check against the temperatures at which chlorosilanes and TiCl₄ begin to etch fluoride powders, which tests only an order. Over 17 cases, the energy of an atom's whole removal from one flat face in r²SCAN+rVV10 put 28 of 38 like pairs (74%) in the measured order, where the mark was 75% and chance gives 50%. Those cases rest on seven slabs, and no other ligand or sort of surface was tested. With two or more ligands on the atom, one search alone can miss a far lower form. "], "members": [{"member": "1", "note": "[surface] + NH₃ → [La with 1 NH₂] + HF.", "r²SCAN+rVV10": 1.53, "HSE06-D3(BJ)": 1.42, "rev-vdW-DF2": 1.48, "RPBE": 1.62, "ωB97M-V": 1.51}, {"member": "2", "note": "[La with 1 NH₂] + NH₃ → [La with 2 NH₂] + HF.", "r²SCAN+rVV10": 1.69, "HSE06-D3(BJ)": 1.56, "rev-vdW-DF2": 1.63, "RPBE": 1.77, "ωB97M-V": 1.66}, {"member": "3", "note": "[La with 2 NH₂] + NH₃ → [La with 3 NH₂] + HF. By a learned potential, the surface with 3 NH₂ on its La atom and 3 F fewer is metastable by about 0.3 eV.", "r²SCAN+rVV10": 1.84, "HSE06-D3(BJ)": 1.7, "rev-vdW-DF2": 1.75, "RPBE": 1.85, "ωB97M-V": 1.77}], "agreement": {"margin": 0.03, "all methods but RPBE": {"on_each_member's_sign": {"agree": 3, "disagree": 0}, "on_each_pair's_order": {"agree": 3, "disagree": 0}}, "all methods": {"on_each_member's_sign": {"agree": 3, "disagree": 0}, "on_each_pair's_order": {"agree": 3, "disagree": 0}}, "HSE06-D3(BJ) against r²SCAN+rVV10": {"on_each_member's_sign": {"agree": 3, "disagree": 0}, "on_each_pair's_order": {"agree": 3, "disagree": 0}, "mean_difference": -0.127, "mean_absolute_difference_as_percent_of_the_mean_size": 7.5, "mean_absolute_difference_in_changes_between_members_as_percent_of_their_mean_size": 9.7}, "rev-vdW-DF2 against r²SCAN+rVV10": {"on_each_member's_sign": {"agree": 3, "disagree": 0}, "on_each_pair's_order": {"agree": 3, "disagree": 0}, "mean_difference": -0.0667, "mean_absolute_difference_as_percent_of_the_mean_size": 4.0, "mean_absolute_difference_in_changes_between_members_as_percent_of_their_mean_size": 12.9}, "ωB97M-V against r²SCAN+rVV10": {"on_each_member's_sign": {"agree": 3, "disagree": 0}, "on_each_pair's_order": {"agree": 3, "disagree": 0}, "mean_difference": -0.04, "mean_absolute_difference_as_percent_of_the_mean_size": 2.4, "mean_absolute_difference_in_changes_between_members_as_percent_of_their_mean_size": 16.1}, "RPBE against r²SCAN+rVV10": {"on_each_member's_sign": {"agree": 3, "disagree": 0}, "on_each_pair's_order": {"agree": 3, "disagree": 0}, "mean_difference": 0.06, "mean_absolute_difference_as_percent_of_the_mean_size": 3.6, "mean_absolute_difference_in_changes_between_members_as_percent_of_their_mean_size": 25.8}}}, {"quantity": "the energy for the atom to leave with its ligands, in eV", "methods_and_checks": ["A model of a step in thermal atomic layer etching. Materials and reagents are varied systematically, so this pair needn't be a known or workable etch. Each value is the energy of its equation's right side less the left, so a large positive one is a very unfavourable step. What isn't in square brackets is a gas. Each gas is the one written molecule, though some would condense or form dimers, as those of Al and Ga do strongly. Plane-wave PAW DFT, with no zero-point terms. Learned potentials proposed the structures, r²SCAN+rVV10 converged them, and any other method is a single point on those. RPBE has no dispersion term, so can put a state that dispersion binds, as it does a large adsorbed molecule, far too high. This sort missed our check against the temperatures at which chlorosilanes and TiCl₄ begin to etch fluoride powders, which tests only an order. Over 17 cases, the energy of an atom's whole removal from one flat face in r²SCAN+rVV10 put 28 of 38 like pairs (74%) in the measured order, where the mark was 75% and chance gives 50%. Those cases rest on seven slabs, and no other ligand or sort of surface was tested. With two or more ligands on the atom, one search alone can miss a far lower form. "], "members": [{"member": "1", "note": "[La with 1 NH₂] → [vacancy] + LaF₂(NH₂).", "r²SCAN+rVV10": 6.34, "HSE06-D3(BJ)": 5.94, "rev-vdW-DF2": 5.37, "RPBE": 2.96, "ωB97M-V": 6.52}, {"member": "2", "note": "[La with 2 NH₂] → [vacancy] + LaF(NH₂)₂.", "r²SCAN+rVV10": 6.25, "HSE06-D3(BJ)": 5.89, "rev-vdW-DF2": 5.3, "RPBE": 2.77, "ωB97M-V": 6.41}, {"member": "3", "note": "[La with 3 NH₂] → [vacancy] + La(NH₂)₃. By a learned potential, the surface with 3 NH₂ on its La atom and 3 F fewer is metastable by about 0.3 eV.", "r²SCAN+rVV10": 6.02, "HSE06-D3(BJ)": 5.72, "rev-vdW-DF2": 5.13, "RPBE": 2.51, "ωB97M-V": 6.22}], "agreement": {"margin": 0.03, "all methods but RPBE": {"on_each_member's_sign": {"agree": 3, "disagree": 0}, "on_each_pair's_order": {"agree": 3, "disagree": 0}}, "all methods": {"on_each_member's_sign": {"agree": 3, "disagree": 0}, "on_each_pair's_order": {"agree": 3, "disagree": 0}}, "HSE06-D3(BJ) against r²SCAN+rVV10": {"on_each_member's_sign": {"agree": 3, "disagree": 0}, "on_each_pair's_order": {"agree": 3, "disagree": 0}, "mean_difference": -0.353, "mean_absolute_difference_as_percent_of_the_mean_size": 5.7, "mean_absolute_difference_in_changes_between_members_as_percent_of_their_mean_size": 31.2}, "rev-vdW-DF2 against r²SCAN+rVV10": {"on_each_member's_sign": {"agree": 3, "disagree": 0}, "on_each_pair's_order": {"agree": 3, "disagree": 0}, "mean_difference": -0.937, "mean_absolute_difference_as_percent_of_the_mean_size": 15.1, "mean_absolute_difference_in_changes_between_members_as_percent_of_their_mean_size": 25.0}, "ωB97M-V against r²SCAN+rVV10": {"on_each_member's_sign": {"agree": 3, "disagree": 0}, "on_each_pair's_order": {"agree": 3, "disagree": 0}, "mean_difference": 0.18, "mean_absolute_difference_as_percent_of_the_mean_size": 2.9, "mean_absolute_difference_in_changes_between_members_as_percent_of_their_mean_size": 12.5}, "RPBE against r²SCAN+rVV10": {"on_each_member's_sign": {"agree": 3, "disagree": 0}, "on_each_pair's_order": {"agree": 3, "disagree": 0}, "mean_difference": -3.46, "mean_absolute_difference_as_percent_of_the_mean_size": 55.7, "mean_absolute_difference_in_changes_between_members_as_percent_of_their_mean_size": 40.6}}}, {"quantity": "the energy of the whole removal from this site, in eV", "methods_and_checks": ["A model of a step in thermal atomic layer etching. Materials and reagents are varied systematically, so this pair needn't be a known or workable etch. Each value is the energy of its equation's right side less the left, so a large positive one is a very unfavourable step. What isn't in square brackets is a gas. Each gas is the one written molecule, though some would condense or form dimers, as those of Al and Ga do strongly. Plane-wave PAW DFT, with no zero-point terms. Learned potentials proposed the structures, r²SCAN+rVV10 converged them, and any other method is a single point on those. RPBE has no dispersion term, so can put a state that dispersion binds, as it does a large adsorbed molecule, far too high. This sort missed our check against the temperatures at which chlorosilanes and TiCl₄ begin to etch fluoride powders, which tests only an order. Over 17 cases, the energy of an atom's whole removal from one flat face in r²SCAN+rVV10 put 28 of 38 like pairs (74%) in the measured order, where the mark was 75% and chance gives 50%. Those cases rest on seven slabs, and no other ligand or sort of surface was tested. With two or more ligands on the atom, one search alone can miss a far lower form. "], "members": [{"member": "1", "note": "[surface] + NH₃ → [vacancy] + LaF₂(NH₂) + HF.", "r²SCAN+rVV10": 7.87, "HSE06-D3(BJ)": 7.36, "rev-vdW-DF2": 6.85, "RPBE": 4.58, "ωB97M-V": 8.03}, {"member": "2", "note": "[surface] + 2 NH₃ → [vacancy] + LaF(NH₂)₂ + 2 HF.", "r²SCAN+rVV10": 9.47, "HSE06-D3(BJ)": 8.87, "rev-vdW-DF2": 8.41, "RPBE": 6.15, "ωB97M-V": 9.58}, {"member": "3", "note": "[surface] + 3 NH₃ → [vacancy] + La(NH₂)₃ + 3 HF.", "r²SCAN+rVV10": 11.08, "HSE06-D3(BJ)": 10.39, "rev-vdW-DF2": 9.99, "RPBE": 7.74, "ωB97M-V": 11.16}], "agreement": {"margin": 0.03, "all methods but RPBE": {"on_each_member's_sign": {"agree": 3, "disagree": 0}, "on_each_pair's_order": {"agree": 3, "disagree": 0}}, "all methods": {"on_each_member's_sign": {"agree": 3, "disagree": 0}, "on_each_pair's_order": {"agree": 3, "disagree": 0}}, "HSE06-D3(BJ) against r²SCAN+rVV10": {"on_each_member's_sign": {"agree": 3, "disagree": 0}, "on_each_pair's_order": {"agree": 3, "disagree": 0}, "mean_difference": -0.6, "mean_absolute_difference_as_percent_of_the_mean_size": 6.3, "mean_absolute_difference_in_changes_between_members_as_percent_of_their_mean_size": 5.6}, "rev-vdW-DF2 against r²SCAN+rVV10": {"on_each_member's_sign": {"agree": 3, "disagree": 0}, "on_each_pair's_order": {"agree": 3, "disagree": 0}, "mean_difference": -1.06, "mean_absolute_difference_as_percent_of_the_mean_size": 11.2, "mean_absolute_difference_in_changes_between_members_as_percent_of_their_mean_size": 2.2}, "ωB97M-V against r²SCAN+rVV10": {"on_each_member's_sign": {"agree": 3, "disagree": 0}, "on_each_pair's_order": {"agree": 3, "disagree": 0}, "mean_difference": 0.117, "mean_absolute_difference_as_percent_of_the_mean_size": 1.2, "mean_absolute_difference_in_changes_between_members_as_percent_of_their_mean_size": 2.5}, "RPBE against r²SCAN+rVV10": {"on_each_member's_sign": {"agree": 3, "disagree": 0}, "on_each_pair's_order": {"agree": 3, "disagree": 0}, "mean_difference": -3.32, "mean_absolute_difference_as_percent_of_the_mean_size": 35.0, "mean_absolute_difference_in_changes_between_members_as_percent_of_their_mean_size": 1.6}}}, {"quantity": "the energy of the whole removal from the bulk crystal, in eV", "methods_and_checks": ["A model of a step in thermal atomic layer etching. Materials and reagents are varied systematically, so this pair needn't be a known or workable etch. Each value is the energy of its equation's right side less the left, so a large positive one is a very unfavourable step. What isn't in square brackets is a gas. Each gas is the one written molecule, though some would condense or form dimers, as those of Al and Ga do strongly. Plane-wave PAW DFT, with no zero-point terms. Learned potentials proposed the structures, r²SCAN+rVV10 converged them, and any other method is a single point on those. RPBE has no dispersion term, so can put a state that dispersion binds, as it does a large adsorbed molecule, far too high. This sort missed our check against the temperatures at which chlorosilanes and TiCl₄ begin to etch fluoride powders, which tests only an order. Over 17 cases, the energy of an atom's whole removal from one flat face in r²SCAN+rVV10 put 28 of 38 like pairs (74%) in the measured order, where the mark was 75% and chance gives 50%. Those cases rest on seven slabs, and no other ligand or sort of surface was tested. With two or more ligands on the atom, one search alone can miss a far lower form. "], "members": [{"member": "1", "note": "[La's share of the crystal] + NH₃ → LaF₂(NH₂) + HF.", "r²SCAN+rVV10": 6.14, "HSE06-D3(BJ)": 5.89, "rev-vdW-DF2": 5.46, "RPBE": 3.92, "ωB97M-V": 6.26}, {"member": "2", "note": "[La's share of the crystal] + 2 NH₃ → LaF(NH₂)₂ + 2 HF.", "r²SCAN+rVV10": 7.73, "HSE06-D3(BJ)": 7.4, "rev-vdW-DF2": 7.02, "RPBE": 5.49, "ωB97M-V": 7.81}, {"member": "3", "note": "[La's share of the crystal] + 3 NH₃ → La(NH₂)₃ + 3 HF.", "r²SCAN+rVV10": 9.35, "HSE06-D3(BJ)": 8.93, "rev-vdW-DF2": 8.6, "RPBE": 7.08, "ωB97M-V": 9.39}], "agreement": {"margin": 0.03, "all methods but RPBE": {"on_each_member's_sign": {"agree": 3, "disagree": 0}, "on_each_pair's_order": {"agree": 3, "disagree": 0}}, "all methods": {"on_each_member's_sign": {"agree": 3, "disagree": 0}, "on_each_pair's_order": {"agree": 3, "disagree": 0}}, "HSE06-D3(BJ) against r²SCAN+rVV10": {"on_each_member's_sign": {"agree": 3, "disagree": 0}, "on_each_pair's_order": {"agree": 3, "disagree": 0}, "mean_difference": -0.333, "mean_absolute_difference_as_percent_of_the_mean_size": 4.3, "mean_absolute_difference_in_changes_between_members_as_percent_of_their_mean_size": 5.3}, "rev-vdW-DF2 against r²SCAN+rVV10": {"on_each_member's_sign": {"agree": 3, "disagree": 0}, "on_each_pair's_order": {"agree": 3, "disagree": 0}, "mean_difference": -0.713, "mean_absolute_difference_as_percent_of_the_mean_size": 9.2, "mean_absolute_difference_in_changes_between_members_as_percent_of_their_mean_size": 2.2}, "ωB97M-V against r²SCAN+rVV10": {"on_each_member's_sign": {"agree": 3, "disagree": 0}, "on_each_pair's_order": {"agree": 3, "disagree": 0}, "mean_difference": 0.08, "mean_absolute_difference_as_percent_of_the_mean_size": 1.0, "mean_absolute_difference_in_changes_between_members_as_percent_of_their_mean_size": 2.5}, "RPBE against r²SCAN+rVV10": {"on_each_member's_sign": {"agree": 3, "disagree": 0}, "on_each_pair's_order": {"agree": 3, "disagree": 0}, "mean_difference": -2.24, "mean_absolute_difference_as_percent_of_the_mean_size": 29.0, "mean_absolute_difference_in_changes_between_members_as_percent_of_their_mean_size": 1.6}}}]}